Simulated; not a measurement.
{"property": "capture of carriers at a defect's level", "host": "diamond", "formula": "C", "space_group": "Fd-3m", "defect": "As on a site of C next to Be on a site of C", "symbol": "As_C–Be_C", "level": "(0/-1)", "series": ["Capture at the levels of As_C–Be_C in diamond", "Capture at the (0/-1) level of As_C in diamond, alone and with a neighbouring defect", "Capture at the (0/-1) level of Be_C in diamond, alone and with a neighbouring defect"], "method": "Every value is calculated by DFT, and not measured, in our plane-wave PAW DFT code. Each is under its method's name: the screened hybrid HSE06; DD-r²SCAN, which is r²SCAN with a share of 1/ε∞ = 0.173 of unscreened exact exchange; the middle-range hybrid HISS; or plain r²SCAN, whose gap is too narrow. The cell has 216 sites, on r²SCAN's lattice, with a shifted 2×2×2 k-mesh and smooth cutoffs centred on 390 eV (HSE06, DD-r²SCAN, HISS and r²SCAN). Each charge's start came from a search of many sites, shapes and spins in r²SCAN and HSE06, on an earlier build. HSE06 relaxed those starts. To find two states that a downhill path joins, one charge's structure is then given the other charge and relaxed. Each method relaxed both states at those spins, and followed each along the line through the minima, with closed shells kept unpolarised. Lower electronic states were searched for at both minima's structures, and not at the other points. The points take a looser SCF tolerance than the default, which moved a test's energy by under 0.2 meV. Where the carrier leaves its orbital on the defect, the difference of the two curves is extended as a straight line. Levels have Kumagai and Oba's correction (Phys. Rev. B 89, 195205), and count from that method's own band edges. Cross-sections follow Alkauskas, Yan and Van de Walle (Phys. Rev. B 90, 075202), on each method's anharmonic curves. All take HSE06's electron–phonon coupling with the bands within 26 meV of the edge, uncorrected for the cell's charge, and a point charge's Sommerfeld factor at HSE06's harmonic mean mass. That analysis is by our own code. There is no spin–orbit coupling, dispersion term, vibrational entropy or narrowing of the gap by vibrations.", "lab_check": {"result": "This kind missed most of the marks that were set before it was compared with measurements. Only its levels passed. The figures are HSE06's, mostly for Si, Ge and GaN, and no gate oxide or silicon nitride was checked.", "levels": "Passed in HSE06 and DD-r²SCAN, and missed in the other two. 55 of 57 were found, and missed by 0.13 eV on average (10% of the gap), and by up to 0.67. DD-r²SCAN's missed by 0.13, HISS's by 0.18 and r²SCAN's by 0.28. Differences within a host missed by 0.14 eV, which is 90% of their mean size, though those over 0.2 eV had the right sign in 93% of pairs. The only three in oxides (Ga₂O₃ and ZnO) were all about 0.4 eV too shallow (34 to 71% of their depth). HSE06's gaps of GaN and AlN are 8% too narrow, and the other hybrids' 5 to 16% too wide. Oxides' gaps may be further off.", "relaxation_energies": "Missed. 20 were too large by 0.17 eV on average (53% of the measured mean), as an offset and not a factor, and the other hybrids' were larger still. In GaN about 0.07 eV of that comes from how the measured ones are defined. Changes within a host were good to 28%, and those over 0.1 eV had the right sign in 96% of pairs. Ten phonon energies were 37% too low, largely as they leave out the ions beyond the cell.", "light": "Missed. All 16 energies were too low, by 0.45 eV on average (17%; DD-r²SCAN's missed by 12% and HISS's by 11%) and by up to 1.3 in ZnO, though changes over 0.2 eV within a host all had the right sign. Ten widths in GaN were within 11% on average, but their order was unreliable.", "cross_sections": "Missed badly. 30 of 44 got a value. The 16 that release under three times their relaxation energy were off by a median factor of 10, and by up to 10⁵. The other 14 were off by a median factor of about 6,000, and by up to 10¹⁰ or more, nearly all too low, as were all 7 at attractive centres.", "barriers": "Missed. The cross-sections' own had a value for only 11, which missed by 0.02 eV on average, or as much as their size. Of the 16 classical barriers on the curves, 8 were under 0.1 eV, and the rest were 0.12 to 2.3 eV. So a high barrier or a small cross-section here doesn't show that the real capture is slow."}, "known_error": "A random sample, of 69 levels of 25 defects, was repeated in HSE06 in a cell about twice as large, at one k-point. In gaps over 2 eV the levels moved by 0.3% of the gap on average, the relaxation energies by 1.5% of their mean and the barriers by 5% of theirs. In narrower gaps those were 1.3%, 7% and 27%, the last mostly in a few cases. Cross-sections typically moved under twofold, but at worst by over 10⁵ (in Ge). By the later, fuller set of those repeats, about one in nine distances between the minima, and one in seven Huang–Rhys factors, moved by 10% or more. Searching 26 crossings in all coordinates changed their barriers by about 20% of their mean, and lowered 5 by over 0.1 eV. In a small cell, VASP's HSE06 repeated 172 sums of the two relaxation energies to 0.3% of their mean in the wider gaps, and to 0.5% in the narrower. In one more it ended in another electronic state, and was 55% higher. A barrier that rests on an extended curve is rough. Searching 61 defects again, with three times the random moves, found a lower state at 7 of their 183 stable charges (4%).", "definitions": "Q is the mass-weighted distance along the straight line from the higher charge's minimum (x = 0) to the lower's (x = 1). A charge's relaxation energy is its energy at the other's structure above its own minimum. Its phonon energy is from the cell's curvature along Q about that minimum, and its Huang–Rhys factor counts the phonons in its relaxation. A barrier on the curves is the least classical energy at which the two states meet, with the carrier at its band's edge. Tunnelling or a crossing off the line can make a real activation energy far lower, and a repulsive centre's field adds to it. Marcus's is (released − λ)²/4λ, for the mean relaxation energy λ, where the two are within twofold. A capture is inverted if it releases more than the final charge's relaxation energy. Light's energies are vertical ones, between the level and that band's edge. They're given where they lie in the gap and both charges keep the carrier on the defect, and don't show that it glows. A width is at half height, for a Gaussian. It takes one vibration along the line for all those in the cell, and so is narrower than they would give wherever soft and stiff ones both take part. A cross-section is for direct capture by many phonons alone, into one final structure, and is the coefficient over √(3kT/m), with the density-of-states mass. It leaves out capture through excited or hydrogen-like states, other vibrations, Auger capture and light, so a real one can be far larger. The carrier is taken to be in its band, though many oxides trap holes by themselves. A host's atom between the sites, with an empty site beside it, has sometimes just swung aside by about 1 Å, with its bonds whole. A small v is a vacancy.", "band_gap_eV": {"HSE06": 5.29, "DD-r²SCAN": 5.59, "HISS": 6.02, "r²SCAN": 4.36}, "level_above_valence_band_eV": {"HSE06": 2.09, "DD-r²SCAN": 2.21, "HISS": 2.33, "r²SCAN": 1.68}, "distance_between_the_minima_u½Å": {"HSE06": 1.06, "DD-r²SCAN": 1.05, "HISS": 1.06, "r²SCAN": 1.02}, "longest_move_of_an_atom_Å": {"HSE06": 0.17, "DD-r²SCAN": 0.17, "HISS": 0.17, "r²SCAN": 0.16}, "states": [{"charge": 0, "net_spin_μB": 1, "structure_in_HSE06": "One As lies on a 4-fold site of C, with 3 C at 1.80 Å and 1 Be at 1.89 Å. One Be lies 0.53 Å from a 4-fold site of C, with 3 C at 1.62 Å and 1 As at 1.89 Å. Those two atoms are 1.89 Å apart.", "relaxation_energy_eV": {"HSE06": 0.45, "DD-r²SCAN": 0.45, "HISS": 0.48, "r²SCAN": 0.41}, "phonon_energy_meV": {"HSE06": 56, "DD-r²SCAN": 57, "HISS": 58, "r²SCAN": 56}, "Huang_Rhys_factor": {"HSE06": 8.0, "DD-r²SCAN": 8.0, "HISS": 8.3, "r²SCAN": 7.4}}, {"charge": -1, "net_spin_μB": 0, "structure_in_HSE06": "One As lies on a 4-fold site of C, with 3 C at 1.78 Å and 1 Be at 1.81 Å. One Be lies 0.36 Å from a 4-fold site of C, with 3 C at 1.61 Å and 1 As at 1.81 Å. Those two atoms are 1.81 Å apart.", "relaxation_energy_eV": {"HSE06": 0.5, "DD-r²SCAN": 0.51, "HISS": 0.54, "r²SCAN": 0.46}, "phonon_energy_meV": {"HSE06": 64, "DD-r²SCAN": 65, "HISS": 67, "r²SCAN": 64}, "Huang_Rhys_factor": {"HSE06": 7.9, "DD-r²SCAN": 7.9, "HISS": 8.1, "r²SCAN": 7.2}}], "electron_capture": {"reaction": "As_C–Be_C(0) + e⁻ → As_C–Be_C(-1)", "centre": "neutral", "energy_released_eV": {"HSE06": 3.2, "DD-r²SCAN": 3.38, "HISS": 3.69, "r²SCAN": 2.68}, "barrier_on_the_curves_eV": {"HSE06": "over 2.5", "DD-r²SCAN": "over 2.5", "HISS": "over 2.5", "r²SCAN": "over 2.5"}, "Marcus's_barrier_eV": {"HSE06": "over 2.5", "DD-r²SCAN": "over 2.5", "HISS": "over 2.5", "r²SCAN": "over 2.5"}, "emitted_light_eV": {"HSE06": 2.7, "DD-r²SCAN": 2.86, "HISS": 3.15, "r²SCAN": 2.22}, "its_width_at_0_K_eV": {"HSE06": 0.41, "DD-r²SCAN": 0.42, "HISS": 0.44, "r²SCAN": 0.4}, "absorbed_light_that_frees_the_carrier_eV": {"HSE06": 3.65, "DD-r²SCAN": 3.83, "HISS": 4.17, "r²SCAN": 3.09}, "doubts_on_the_cross_section": "In HSE06 the capture releases over three times its relaxation energy, where one vibration gives far too little, and other routes usually take over.", "direct_multiphonon_cross_section_at_300_K_cm²": {"HSE06": "under 1e-24", "DD-r²SCAN": "under 1e-24", "HISS": "under 1e-24", "r²SCAN": "under 1e-24"}, "in_HSE06": {"coupling_eV_per_u½Å": 0.032, "coupling_taken_at": "As_C–Be_C(-1)", "Sommerfeld_factor_at_300_K": 1.0}}, "hole_capture": {"reaction": "As_C–Be_C(-1) + h⁺ → As_C–Be_C(0)", "centre": "attractive", "energy_released_eV": {"HSE06": 2.09, "DD-r²SCAN": 2.21, "HISS": 2.33, "r²SCAN": 1.68}, "barrier_rests_on_an_extended_curve_in": "HSE06 and r²SCAN", "barrier_on_the_curves_eV": {"DD-r²SCAN": "not found, as too few points count", "HISS": "not found, as too few points count"}, "Marcus's_barrier_eV": {"HSE06": 1.38, "DD-r²SCAN": 1.54, "HISS": 1.62, "r²SCAN": 0.88}, "emitted_light_eV": {"HSE06": 1.65, "DD-r²SCAN": 1.75, "HISS": 1.85, "r²SCAN": 1.27}, "its_width_at_0_K_eV": {"HSE06": 0.37, "DD-r²SCAN": 0.38, "HISS": 0.39, "r²SCAN": 0.35}, "absorbed_light_that_frees_the_carrier_eV": {"HSE06": 2.6, "DD-r²SCAN": 2.72, "HISS": 2.87, "r²SCAN": 2.14}, "doubts_on_the_cross_section": "In HSE06 the capture releases over three times its relaxation energy, where one vibration gives far too little, and other routes usually take over. An attractive centre often captures much faster through its hydrogen-like states.", "direct_multiphonon_cross_section_at_300_K_cm²": {"HSE06": 1.4e-24, "r²SCAN": 2.7e-21}, "in_HSE06": {"coupling_eV_per_u½Å": 0.063, "coupling_taken_at": "As_C–Be_C(0)", "Sommerfeld_factor_at_300_K": 16.0, "coefficient_at_300_K_cm³_per_s": 2.1e-17, "cross_section_cm²": {"150 K": "under 1e-24", "450 K": 8.1e-24}, "its_activation_energy_near_300_K_eV": 0.08}}, "agreement_between_methods": {"the_level_lies": {"in the gap's lower half": "HSE06, DD-r²SCAN, HISS and r²SCAN"}, "the_lower_barrier_on_the_curves_is": {"the hole's": "HSE06 and r²SCAN"}, "the_electron's_capture_is": {"inverted": "HSE06, DD-r²SCAN, HISS and r²SCAN"}, "the_hole's_capture_is": {"inverted": "HSE06, DD-r²SCAN, HISS and r²SCAN"}, "range_of_λ_among_the_hybrids_as_percent_of_its_mean": 7}, "atoms_in_HSE06": {"orbital_that_takes_the_carrier": "By Löwdin's projections at x = 0.5 and one k-point, which can make like atoms differ, it has 35% on As1 (mostly p), 10% on C2 (mostly p), 10% on C3 (mostly p), 10% on C1 (mostly p) and 6% on Be1 (mostly s), and 3% on the half of the atoms that is furthest from the defect.", "bonds_and_near_distances_that_change_most_Å_from_0_to_-1": ["As1–Be1 1.887 → 1.808", "C3–C7 1.539 → 1.502", "C2–C8 1.539 → 1.502", "C1–C9 1.539 → 1.502", "C10–C6 1.523 → 1.505", "C11–C4 1.523 → 1.505"], "columns": "atom | place at x = 0, in Å from the defect's middle | move to x = 1, in Å | moments at x = 0 and 1, in μB", "nearest_atoms": ["As1 | 0.55 -0.55 0.55 | 0.05 -0.05 0.05 | 0.23 0.00", "Be1 | -0.55 0.55 -0.55 | 0.10 -0.10 0.10 | 0.07 0.00", "C1 | -1.21 -0.77 -1.21 | -0.02 0.04 -0.02 | 0.10 0.00", "C2 | -1.21 1.21 0.77 | -0.02 0.02 -0.04 | 0.10 0.00", "C3 | 0.77 1.21 -1.21 | -0.04 0.02 -0.02 | 0.10 0.00", "C4 | 1.64 -1.64 -0.36 | 0.02 -0.02 0.02 | 0.02 0.00", "C5 | 1.64 0.36 1.64 | 0.02 -0.02 0.02 | 0.02 0.00", "C6 | -0.36 -1.64 1.64 | 0.02 -0.02 0.02 | 0.02 0.00", "C7 | -0.22 2.04 -2.04 | 0.00 0.01 -0.01 | 0.03 0.00", "C8 | -2.04 2.04 -0.22 | -0.01 0.01 0.00 | 0.03 0.00", "C9 | -2.04 0.21 -2.04 | -0.01 0.00 -0.01 | 0.03 0.00", "C10 | 0.64 -2.46 2.46 | 0.00 -0.02 0.02 | 0.01 0.00", "C11 | 2.46 -2.46 0.64 | 0.02 -0.02 0.00 | 0.01 0.00"]}, "curves_in_HSE06": {"columns": "x | Q in u½Å | the cell's energy in eV above its own minimum, of As_C–Be_C(0) | of As_C–Be_C(-1). Brackets mark a point that the curve leaves out, as one charge's electrons are changing their state there or before it, and a dash one that wasn't obtained.", "points": ["-2.68 | -2.85 | 2.582 | 5.377", "-1.92 | -2.04 | 1.384 | 3.619", "-1.22 | -1.30 | 0.585 | 2.231", "-0.57 | -0.61 | 0.132 | 1.179", "0.00 | 0.00 | 0.000 | 0.504", "0.25 | 0.27 | 0.027 | 0.290", "0.50 | 0.53 | 0.108 | 0.132", "0.75 | 0.80 | 0.248 | 0.034", "1.00 | 1.06 | 0.448 | 0.000", "1.51 | 1.61 | 1.058 | 0.151", "2.01 | 2.14 | (1.852) | 0.615", "2.51 | 2.66 | – | 1.413", "3.01 | 3.20 | – | 2.611"]}, "host_crystal": {"primitive_cell_Å": ["0.0000 1.7799 -1.7799", "-1.7799 -1.7799 0.0000", "0.0000 1.7799 1.7799"], "supercell_matrix": [[-3, 0, 3], [-3, 0, -3], [-3, -6, -3]], "nearest_image_Å": 10.7, "means_over_directions_in_r²SCAN": {"optical_permittivity": 5.78, "static_permittivity": 5.78}, "masses_of_one_band_and_valley_in_HSE06": {"electron": {"density_of_states": 0.48, "harmonic_mean": 0.37}, "hole": {"density_of_states": 0.61, "harmonic_mean": 0.33}}}, "run_times": ["HSE06 relaxation and search for lower electronic states in our DFT code, 3 runs (216 atoms): 23 to 31 s each on one H100.", "HSE06 in our DFT code: both charges' relaxations, the points of both curves, and the searches for lower electronic states (216 atoms): 197 s on one H100.", "HSE06 relaxation of the perfect supercell, and band edges in the primitive cell, in our DFT code (216 atoms): 9 s on one H200.", "HSE06 electron–phonon couplings with the band edges in our DFT code (216 atoms): 98 s on one H100.", "DD-r²SCAN in our DFT code: both charges' relaxations, the points of both curves, and the searches for lower electronic states (216 atoms): 263 s on one H100.", "DD-r²SCAN relaxation of the perfect supercell, and band edges in the primitive cell, in our DFT code (216 atoms): 15 s on one H200.", "HISS in our DFT code: both charges' relaxations, the points of both curves, and the searches for lower electronic states (216 atoms): 241 s on one H100.", "HISS relaxation of the perfect supercell, and band edges in the primitive cell, in our DFT code (216 atoms): 27 s on one H200.", "r²SCAN in our DFT code: both charges' relaxations, the points of both curves, and the searches for lower electronic states (216 atoms): 1,059 s on 32 vCPUs (AMD EPYC 9755).", "r²SCAN relaxation of the perfect supercell, and band edges in the primitive cell, in our DFT code (216 atoms): 27 s on 32 vCPUs (Intel Xeon)."]}